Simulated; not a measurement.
{"film": "amorphous InGaZnO₄ of low density (4.75 g/cm³)", "defect": "one H in an oxygen vacancy", "method": "Plane-wave PAW DFT in VASP 6.6.1, with the potentials In_d, Ga_d_GW, Zn, O and H, at 450 eV, in a periodic amorphous cell of about 72 metal atoms, made self-consistent at the one k-point (¼, ¼, ¼). Each run begins with a rough one in PBEsol, which in a charged cell gives a BRMIX warning, as it starts from neutral atoms. Every run is a single point at a structure that r²SCAN relaxed in our DFT code, in a cell that a learned potential had quenched. A defect's structure is a minimum from a search about one site. It needn't be the lowest there, nor its charge the stable one. The cell has one defect for about 100 O, and a uniform background cancels any charge. Its O are matched to the perfect film's by the least movement, which also names any vacant site, and a distance from the defect is from the nearest of that site and its H. r²SCAN and LAK are meta-GGAs, and HSE06 is a screened hybrid. A shift is a core electron's binding energy, as XPS sees it, less its element's mean in the perfect cell. An initial-state shift has no hole, and is that of the depth of r²SCAN's 1s level, for the metals too. A shift with the hole comes from the cost in total energy of taking an electron from one atom's O 1s, In 3d, Ga 2p or Zn 2p shell and out of the cell, while the valence electrons relax, without spin, and the atoms and the other core electrons are held. That cost less the 1s level's depth is set against its mean over eight O, or two atoms of that metal, drawn at random from the perfect cell, and the difference is added to the initial-state shift. A defect's cell is aligned with the perfect one on the levels of the half of the atoms that lie furthest from the defect. The atoms described are any hydroxyl's O, the nearest metal to any H on metal and, where electrons are trapped, the nearby metal or pair of metals whose spheres gain most s electrons in r²SCAN. Beside an H, those must also match the metals that hold the electrons in our DFT code. If that leaves no O or no metal, the most changed one is added, which is that within 4 Å whose 1s level the defect moves most, up or down. In, Ga and Zn count as bonded to O within 2.65, 2.35 and 2.5 Å, and to H within 2.45, 2.2 and 2.25, and H to O within 1.3.", "film's_making": "The film is modelled by 8 cubic, periodic and stoichiometric cells of 168 atoms, with no surface and no hydrogen of their own. A learned potential cooled each from a melt, at 10 K/ps from 1,900 to 700 K, in a swollen box that it then released, which left it less dense, with wider voids. r²SCAN relaxed the cells to zero pressure, though a cube keeps a shear stress of about 1 GPa, and aged them: it put a vacancy (neutral, and +2) or a proton at each O, or a hydride beside each metal atom, relaxed, undid that and relaxed again, and kept any form that was over 0.04 eV lower with no O–O or metal–metal bond. A wider search can still find lower ones. A sputtered or ALD film isn't made so, and its structure may differ.", "known_errors": "An initial-state shift can have the wrong sign beside a defect: in our first 450 or so defects, r²SCAN's hole added 0.4 to 1.0 eV at a hydroxyl, and took 0.3 to 1.0 eV from a metal with trapped electrons, 0.2 ± 0.1 from a hydride's metal and 0.1 ± 0.2 from an O beside a vacancy. Beside a charged defect that was alone, with no free carriers, the shifts would be roughly 0.2 eV higher for each positive charge and lower for each negative one, which can be 100% of them, and that isn't added. The few drawn atoms leave the zero of the shifts with a hole unsure by about 0.04 eV, or 8% of a shift of 0.5 eV. In five defects' cells, a cutoff of 600 eV or four k-points moved r²SCAN's shifts by at most 0.01 eV, or 2% of their mean size. Between gases, such shifts were within about 5% of those of PySCF with all electrons, though each metal had only two or three gases. No larger cell was tried, and no second code has repeated a film.", "lab_check": "Against hydroxyls' measured O 1s shifts in eight crystalline hydroxides and oxyhydroxides, r²SCAN's were 14% (0.16 eV) off on average, mostly too small, which passes our bar of 25%. LAK's and HSE06's were 12% off. In amorphous InGaZnO₄, ZnGa₂O₄ and ZnAl₂O₄, seven separations of O 1s from a metal's line, less the same in that metal's own oxide, were 92% (0.23 eV) off in r²SCAN, which misses that bar, though the sources themselves scatter by 0.1 to 0.3 eV. The shifts of metal–metal bonds in GaSe and InSe had the right sign and were 33% too small, but are too few for a test. No shift at a vacancy or a hydride was checked.", "series": "XPS shifts: single H atoms in oxygen vacancies in amorphous InGaZnO₄ of low density (4.75 g/cm³)", "cell": {"name": "cell 4, site 166", "atoms_with_no_defect": "In24 Ga24 Zn24 O96", "side_Å": 13.71, "film's_density_g/cm³": 4.75}, "charge": "−1", "hydrogen_is": "H on metal", "metals_about_the_vacant_site_in_the_perfect_film": "GaZn3", "atoms_within_4_Å_of_the_defect_or_described_below,_by_their_numbers_in_this_cell,_xyz_in_Å": "the vacant site: -0.24 -0.36 -0.84; H 167: 0.00 0.00 0.00; Ga 43: 0.92 0.80 -1.03; Zn 63: 0.23 -1.73 0.29; Zn 49: -0.45 -1.30 -2.74; O 139: 0.56 0.31 -2.77; O 108: -0.91 -2.47 -1.10; O 151: 2.65 0.57 -0.50; O 81: -0.46 2.32 1.44; O 94: -0.39 -2.02 2.04; O 80: -2.69 0.10 1.24; O 163: 0.83 2.59 -1.45; Zn 60: -1.71 -0.75 2.58; O 130: 2.14 -2.38 0.13; O 113: 1.18 -2.44 -2.93; Zn 69: -2.38 1.99 1.14; Ga 32: -0.02 3.46 -0.03; O 120: -1.95 3.08 -0.60; Ga 47: -3.88 -0.50 -0.04; In 19: 0.40 -3.93 -1.73; O 164: -1.82 -1.45 -4.04; In 16: 0.60 2.15 -3.71; O 144: -0.54 0.43 3.85; Ga 33: -0.23 2.15 3.27; Zn 58: -3.54 -2.63 -1.10", "about_this_form": ["A wider search in r²SCAN has since found a lower form at this site and charge.", "In r²SCAN this form's highest filled level lies over the conduction edge or within 0.3 eV of it, so in a larger cell the band may take its electrons.", "Its H is bonded as at charge +1, and metals nearby trap the two further electrons. Except in Ga-rich films with no In, such forms nearly always lie over their site's form at +1 in HSE06, even with the Fermi level at the conduction edge."], "atoms": [{"line": "O 1s of atom 80", "is": "the most changed O within 4 Å", "neighbours_(and_how_many_O_each_metal_has)": "Ga at 1.84 Å (3 O), Zn at 1.87 Å (4 O), Zn at 1.92 Å (4 O)", "from_the_defect_Å": 2.97, "in_the_perfect_film": "Ga at 1.81 Å (4 O), Zn at 1.92 Å (4 O), Zn at 1.92 Å (4 O)", "moved_from_there_Å": 0.38, "initial-state_shift_in_r²SCAN_eV": -0.77, "of_which_the_change_from_the_perfect_film_eV": -0.6, "shift_with_the_hole_eV": {"r²SCAN": -0.85, "LAK": -0.87, "HSE06": -0.97}}, {"line": "Ga 2p of atom 43", "is": "the nearest metal to an H on metal", "neighbours": "O at 1.83, 1.84 and 1.84 Å; H at 1.60 Å; nearest metal Zn at 2.94 Å", "from_the_defect_Å": 1.6, "in_the_perfect_film": "O at 1.81, 1.84, 1.85 and 1.86 Å; nearest metal Zn at 2.70 Å", "moved_from_there_Å": 0.43, "initial-state_shift_in_r²SCAN_eV": 0.25, "of_which_the_change_from_the_perfect_film_eV": 0.41, "shift_with_the_hole_eV": {"r²SCAN": 0.09, "LAK": 0.07, "HSE06": 0.07}}, {"line": "Ga 2p of atom 47", "is": "a metal with a share of the trapped electrons", "neighbours": "O at 1.84, 1.93 and 1.95 Å; nearest metal Zn at 2.40 Å", "from_the_defect_Å": 3.74, "in_the_perfect_film": "O at 1.81, 1.83, 1.85 and 1.93 Å; nearest metal Zn at 2.92 Å", "moved_from_there_Å": 1.79, "s_electrons_gained_in_r²SCAN": 0.11, "initial-state_shift_in_r²SCAN_eV": -0.45, "of_which_the_change_from_the_perfect_film_eV": -0.19, "shift_with_the_hole_eV": {"r²SCAN": -0.94, "LAK": -0.97, "HSE06": -1.07}}, {"line": "Zn 2p of atom 58", "is": "a metal with a share of the trapped electrons", "neighbours": "O at 1.96 and 1.97 Å; nearest metal Ga at 2.40 Å", "from_the_defect_Å": 4.02, "in_the_perfect_film": "O at 1.86, 1.87 and 1.96 Å; nearest metal In at 3.34 Å", "moved_from_there_Å": 1.21, "s_electrons_gained_in_r²SCAN": 0.07, "initial-state_shift_in_r²SCAN_eV": 0.34, "of_which_the_change_from_the_perfect_film_eV": -0.22, "shift_with_the_hole_eV": {"r²SCAN": -0.24, "LAK": -0.24, "HSE06": -0.33}}], "other_atoms_within_4_Å": {"columns": "the atom (and its neighbours), its distance from the defect in Å, its initial-state shift in r²SCAN, and the change in that from the perfect film, in eV", "rows": ["Zn 63 (3 O and 1 H, was 4 O) 1.77 0.48 0.76", "Zn 49 (4 O) 2.13 -0.27 -0.09", "O 139 (InGaZn) 2.19 -0.19 0.28", "O 108 (InZn2) 2.23 -0.02 -0.03", "O 151 (InGa2) 2.76 0.29 -0.03", "O 81 (Ga2Zn) 2.77 -0.49 0.02", "O 94 (InZn2) 2.90 -0.14 0.30", "O 163 (InGa2) 3.09 -0.13 0.17", "Zn 60 (4 O) 3.18 -0.55 -0.03", "O 130 (InGaZn) 3.20 0.24 0.09", "O 113 (InGaZn) 3.27 -0.42 -0.33", "Zn 69 (4 O) 3.30 -0.81 -0.46", "Ga 32 (5 O) 3.46 -0.36 0.11", "O 120 (InGa2Zn, was Ga2Zn) 3.69 -0.29 0.30", "In 19 (4 O) 3.74 0.34 0.12", "O 164 (In2Zn) 3.74 -0.20 -0.27", "In 16 (5 O) 3.90 -0.06 0.32", "O 144 (Ga2Zn) 3.91 -0.15 0.12", "Ga 33 (4 O) 3.92 -0.48 0.08"]}, "initial-state_shifts_in_r²SCAN_of_the_cell's_95_O": {"mean_change_from_the_perfect_film_of_the_12_within_4_Å_eV": 0.0, "greatest_eV": {"here": 0.94, "at_the_same_sites_in_the_perfect_film": 0.94}, "number_over_+0.8_eV": {"here": 3, "at_the_same_sites_in_the_perfect_film": 2}}, "rough_addition_to_the_shifts_beside_the_defect_if_it_were_alone,_with_no_background_or_free_carriers,_as_a_point_charge_in_the_film's_calculated_static_permittivity_eV": -0.31, "mean_seconds_for_one_hole_on_16_vCPUs,_with_the_last_two_starting_from_r²SCAN's_orbitals": {"the start in PBEsol": 337, "r²SCAN": 466, "LAK": 617, "HSE06": 2632}, "run_times": ["r²SCAN ground state, with core levels and field gradients, in VASP, 2 runs (168 atoms): 566 to 816 s each on 16 vCPUs (AMD EPYC, Intel Xeon).", "single points with a core hole in r²SCAN, then LAK, then HSE06, in VASP, 4 runs (168 atoms): 3,425 to 4,740 s each on 16 vCPUs (AMD EPYC, Intel Xeon).", "LAK ground state, with core levels and field gradients, in VASP (168 atoms): 893 s on 16 vCPUs (Intel Xeon).", "HSE06 ground state, with core levels and field gradients, in VASP (168 atoms): 2,943 s on 16 vCPUs (Intel Xeon)."]}